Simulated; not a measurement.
{"formula": "Cs4AgBr2Cl", "space_group": "P2/m", "property": "band gap", "method": {"name": "HSE06, without phonons or spin–orbit coupling, but for the values that name the coupling", "program": "dft", "known_error": "In our tests on 80 compounds of Cu or Ag, HSE06 missed the measured gap by 0.35 eV on average, and was usually too narrow."}, "notes": ["Coordinates of k are in the reciprocal axes of the conventional cell."], "structure": {"cell": {"a": 8.823, "b": 5.07, "c": 8.828, "beta": 109.22}, "sites": [["Cs", "2m", 0.244, 0, 0.7396], ["Cs", "2n", 0.2513, 0.5, 0.2602], ["Ag", "1a", 0, 0, 0], ["Br", "1e", 0.5, 0.5, 0], ["Br", "1g", 0.5, 0, 0.5], ["Cl", "1f", 0, 0.5, 0.5]], "relaxed_in": "r²SCAN+rVV10", "starting_structure": "a calculated one from the Alexandria database"}, "values": {"band_gap_eV": 2.61, "gap_type": "indirect", "valence_top_at": "zone-boundary point k = (0, 0.5, 0.5)", "conduction_bottom_at": "zone-boundary point k = (0.5, 0, 0)", "least_direct_gap_eV": 2.71, "least_direct_gap_at": "zone-boundary point k = (0, 0.5, 0.5)", "band_gap_with_spin_orbit_eV": 2.6}, "ground_state": {"method": "r²SCAN+rVV10", "program": "dft", "energy_above_hull_meV_per_atom": 101, "band_gap_eV": 2.33, "magnetic_order": "none"}, "notes_on_the_results": {"notes": ["The gap with spin–orbit coupling is HSE06's, less the 0.01 eV that the coupling takes from the gap in r²SCAN on this structure."]}, "run_times": {"this_property": ["HSE06 single point with band energies (8 atoms, 45 k-points, bands at 7 k-points): 28 s on 16 vCPUs (Intel Xeon).", "r²SCAN single point, 2 runs (8 atoms): 13 s (32 k-points) and 25 s (120 k-points) on 4 vCPUs (Intel Xeon).", "r²SCAN single point with band energies, 2 runs (8 atoms, 32 k-points): 16 s (bands at 22 k-points) and 24 s (bands at 47 k-points) on 4 vCPUs (Intel Xeon).", "r²SCAN+SOC single point with band energies (8 atoms, 32 k-points, with a search for the band edges over many further k-points): 19 s on 16 vCPUs (Intel Xeon).", "Together these used 18 vCPU-minutes.", "Of these, the runs added for a study of the band edges with spin–orbit coupling (methods run: r²SCAN, r²SCAN+SOC) used 10 vCPU-minutes.", "A calculation may also rest on runs that weren't added for it."]}}